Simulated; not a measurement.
{"formula": "ZnBeSe2", "space_group": "Cm", "property": "Pockels effect", "method": {"name": "r²SCAN perturbation theory for χ⁽²⁾, the Raman tensors, the Born charges and the vibrations at Γ, in a clamped cell at 0 K and at low optical frequency", "program": "The DFT code, with our own scripts for combining those by Veithen, Gonze and Ghosez's formula", "known_error": "In our tests on ten bulk crystals with gaps over 1.5 eV in r²SCAN, a main entry was typically 16% from the measured one and 0.6 to 1.3 times it, but three or four times off against films of AlN and GaN, and other entries were rougher."}, "notes": ["r is in Voigt's notation, with x along a, y along b and z normal to both. Symmetry gives the entries that aren't listed, and all change sign in the inverted crystal.", "Each largest value is over all polarisations of the light and directions of the field. The field's sense, which isn't given, is the one that makes r positive, and its parts' signs follow that.", "A field E changes the refractive index n by −n³rE/2.", "The electrons' and the ions' parts are given for the six largest entries only.", "The remaining notes are on the crystal's structure and ground state.", "The gap in r²SCAN is typically 20 to 30% too narrow, by our tests."], "values": {"largest_r_pm_per_V": 1.25, "largest_n3r_pm_per_V": 18.7, "largest_n3r_over_the_permittivity_along_the_field_pm_per_V": 2.16, "of_the_largest_r": {"light_polarised": "at θ = 25° from z and φ = 180° from x", "field": "at θ = 35° from z and φ = 180° from x", "electrons_part_pm_per_V": 1.47, "ions_part_pm_per_V": -0.21, "clamped_permittivity_along_the_field": 8.65, "vibrations_that_give_most": [{"frequency_cm-1": 185, "part_pm_per_V": 0.22, "kinetic_energy": "86% on Se and 13% on Zn"}, {"frequency_cm-1": 215, "part_pm_per_V": -0.2, "kinetic_energy": "51% on Se and 49% on Zn"}, {"frequency_cm-1": 178, "part_pm_per_V": 0.18, "kinetic_energy": "70% on Se and 29% on Zn"}]}, "r_pm_per_V": {"r11": -1.08, "r42": 0.86, "r31": 0.66, "r23": 0.66, "r33": -0.63, "r53": 0.58, "r51": -0.49, "r21": 0.38, "r62": 0.36, "r13": -0.33}, "electrons_parts_pm_per_V": {"r11": -1.23, "r42": 0.97, "r31": 0.75, "r23": 0.99, "r33": -0.67, "r53": 0.76}, "ions_parts_pm_per_V": {"r11": 0.16, "r42": -0.11, "r31": -0.08, "r23": -0.33, "r33": 0.04, "r53": -0.19}, "refractive_indices_for_light_polarised": {"at θ = 85° from z and φ = 0° from x": 2.437, "along b": 2.439, "at θ = 5° from z and φ = 180° from x": 2.465}}, "structure": {"cell": {"a": 12.651, "b": 3.815, "c": 6.663, "beta": 99.62}, "sites": [["Zn", "2a", 0, 0, 0], ["Zn", "2a", 0.244, 0, 0.7361], ["Be", "2a", 0.4933, 0, 0.4861], ["Be", "2a", 0.7489, 0, 0.2486], ["Se", "2a", 0.1955, 0, 0.0757], ["Se", "2a", 0.4391, 0, 0.7872], ["Se", "2a", 0.6731, 0, 0.5305], ["Se", "2a", 0.9292, 0, 0.3205]], "relaxed_in": "r²SCAN", "starting_structure": "a calculated one from the Alexandria database"}, "ground_state": {"method": "r²SCAN", "program": "dft", "energy_above_hull_meV_per_atom": 19, "magnetic_order": "none"}, "notes_on_the_results": {"notes": ["The electrons' response keeps r²SCAN's own gap, which is about 3.0 eV on its k-mesh, though a mesh can miss the band edges. The cell is clamped, as above its acoustic resonances, so the part that a piezoelectric strain adds is left out.", "The product n³r is largest for about the same light and field as r.", "The ratio of n³r to the clamped permittivity along the field is largest for about the same light and field as r."]}, "run_times": {"this_property": ["r²SCAN DFPT Raman tensors and χ⁽²⁾ with their ground state (8 atoms, 16 k-points, 432-point k-mesh for the density and further k-points of its own for the field's response): 3.4 min on 16 vCPUs (Intel Xeon).", "r²SCAN DFPT Γ-point phonons, permittivity and Born charges with their ground state (8 atoms, 72 k-points, 270-point k-mesh for the density and further k-points of its own for the field's response): 67 s on 16 vCPUs (AMD EPYC).", "Together these used 71 vCPU-minutes."]}}